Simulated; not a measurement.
{"formula": "BiGaO3", "space_group": "Pmc2_1", "property": "effective masses", "method": {"name": "r²SCAN without spin–orbit coupling or phonons, as the bare bands' conductivity masses, averaged over each edge's carriers at 300 K", "program": "The DFT code and BoltzTraP2 26.3.1", "known_error": "Without spin–orbit coupling, masses in compounds of Tl, Pb, Bi, Po or At can be far off, and in our tests on two lead chalcogenides were about four times the measured ones or more."}, "notes": ["A carrier's mass is the harmonic mean over directions.", "The distance to the next band is the least at one k-point, among the states within 0.1 eV of the edge.", "Spin–orbit coupling on its heavy atoms can change the masses markedly.", "Coordinates of k are in the reciprocal axes of the conventional cell.", "The remaining notes are on the crystal's structure and ground state.", "With spin–orbit coupling a gap in r²SCAN is usually too narrow, so it needn't be nearer the real one than the gap without."], "caution": "The crystal's structure or ground state is in some doubt; see the notes after the results.", "values": {"electron_mass_mₑ": 0.45, "electron_masses_by_direction_mₑ": {"along a": 0.38, "along c": 0.48, "along b": 0.49}, "electron_density_of_states_mass_mₑ": 0.7, "effective_density_of_conduction_states_at_300_K_per_cm3": 1.5e+19, "conduction_bottom_at": "near k = (0, 0.48, 0.38)", "distance_to_the_next_conduction_band_eV": 0.0, "hole_mass_mₑ": 1.4, "hole_masses_by_direction_mₑ": {"along c": 1.2, "along a": 1.4, "along b": 1.8}, "hole_density_of_states_mass_mₑ": 1.4, "effective_density_of_valence_states_at_300_K_per_cm3": 4.1e+19, "valence_top_at": "zone-boundary point k = (0.5, 0, 0)", "distance_to_the_next_valence_band_eV": 0.6}, "structure": {"cell": {"a": 3.641, "b": 5.855, "c": 6.032}, "sites": [["Bi", "2a", 0, 0.1735, 0], ["Ga", "2b", 0.5, 0.3084, 0.4327], ["O", "2a", 0, 0.2294, 0.3598], ["O", "2b", 0.5, 0.0381, 0.6175], ["O", "2b", 0.5, 0.4377, 0.1147]], "relaxed_in": "r²SCAN", "starting_structure": "a calculated one from the Alexandria database"}, "ground_state": {"method": "r²SCAN", "program": "dft", "energy_above_hull_meV_per_atom": 42, "magnetic_order": "none"}, "notes_on_the_results": {"notes": ["The remaining notes are on the crystal's structure and ground state.", "Another structure of this formula, a measured one (COD 4002370) in space group Pcca, lies 26 meV per atom below the crystal.", "Without spin–orbit coupling, a wide gap in r²SCAN of an oxide of Bi is typically within about 10% of the measured edge of absorption."]}, "run_times": {"this_property": ["r²SCAN single point with band energies, 3 runs (10 atoms, 72 k-points): from 8 s (bands at 1 k-point) to 17 s (bands at 81 k-points) on 4 vCPUs (AMD EPYC), summing to 39 s.", "r²SCAN single point with band energies, 4 runs (10 atoms, 72 k-points): from 9 s (bands at 320 k-points) to 12 s (bands at 249 k-points) on 16 vCPUs (AMD EPYC), summing to 42 s.", "BoltzTraP2, band interpolation and Boltzmann transport (10 atoms, 4 bands, 713 irreducible k-points): 38 s on 4 vCPUs (AMD EPYC).", "Together these used 16 vCPU-minutes."]}}